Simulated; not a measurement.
{"formula": "Y4SnAsS2", "space_group": "Imma", "property": "Bader charges", "method": {"name": "r²SCAN, with Bader's analysis of the density", "program": "our DFT code", "known_error": "In our tests on over 100 crystals, our DFT code's and VASP's mean charges of an element differed by 0.01 e in the median, and by about 0.3 e at most, in perchlorates, where our DFT code's match a calculation with all the electrons."}, "notes": ["Sites are numbered by element in the order of the structure's list, and are given only where an element's atoms differ by 0.05 e or more.", "A Bader charge is not an oxidation state: in a salt it's usually smaller, and in an alloy it also counts how the atoms share the space.", "Our own script averages the atoms' charges, and gives any maximum of the density on a bond between two like atoms of a non-metal or metalloid to those atoms.", "Electrons between the atoms, as in an electride, count as an atom's unless the density has a maximum there.", "The values leave out spin–orbit coupling."], "values": {"mean_charges_e": {"Y": 1.76, "Sn": -1.91, "As": -1.91, "S": -1.6}, "charges_of_unlike_sites_e": {"Y1": 1.73, "Y2": 1.79}, "mean_basin_volumes_Å3": {"Y": 16.0, "Sn": 38.2, "As": 33.7, "S": 29.5}}, "structure": {"cell": {"a": 8.185, "b": 8.209, "c": 11.614}, "sites": [["Y", "8h", 0, 0.0102, 0.7498], ["Y", "8i", 0.251, 0.25, 0.5038], ["Sn", "4c", 0.25, 0.25, 0.25], ["As", "4a", 0, 0, 0], ["S", "4b", 0, 0, 0.5], ["S", "4d", 0.25, 0.25, 0.75]], "relaxed_in": "r²SCAN", "starting_structure": "a calculated one from the Alexandria database"}, "ground_state": {"method": "r²SCAN", "program": "our DFT code", "energy_above_hull_meV_per_atom": 61, "magnetic_order": "none"}, "run_times": {"this_property": ["Our DFT code, r²SCAN single point with Bader charges (16 atoms, 6×6×6 k-mesh): 20 s on 16 vCPUs (Intel Xeon)."]}}